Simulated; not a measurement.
{"material": "amorphous As₃₉Se₅₅S₆", "nominal_atomic_percent": {"As": 39.0, "S": 6.0, "Se": 55.0}, "how_its_cells_were_made": "A learned potential (a NEP) cooled 6 melts of about 100 atoms (starting temperature 1200 K) at 0.7 K/ps, under 0.3 GPa, and another, PET-MAD, annealed them. VASP, in r²SCAN+rVV10 without spin, then relaxed each glass's atoms and volume at 0 K. The melts were cooled under a load, which was chosen to bring six trial glasses near their measured densities. So fast a quench leaves more disorder than a real glass has, and the composition may really crystallise or unmix.", "cell": "Number 1 of 6. One cell's values scatter about the glass's.", "atoms_in_the_cell": {"As": 38, "S": 6, "Se": 54}, "structure": {"method": "A learned potential's quench, last relaxed in r²SCAN+rVV10 by our DFT code.", "cubic_cell_side_angstrom": 14.039, "positions_angstrom": {"As": [[7.31, 5.42, 7.71], [9.13, 10.08, 14.02], [0.71, 4.36, 2.53], [12.82, 9.19, 6.96], [2.07, 2.53, 6.69], [1.49, 3.8, 13.0], [6.35, 4.21, 2.28], [8.1, 11.6, 7.79], [4.11, 3.64, 3.4], [4.45, 0.8, 12.11], [13.86, 1.04, 4.32], [1.47, 10.55, 0.79], [3.53, 10.35, 3.79], [12.48, 1.45, 10.6], [6.97, 6.07, 11.68], [4.47, 7.3, 1.34], [12.18, 9.33, 12.78], [2.55, 3.97, 9.8], [7.8, 1.16, 2.56], [2.74, 7.17, 10.44], [13.55, 5.19, 10.43], [3.31, 10.95, 7.05], [7.11, 2.7, 13.51], [2.73, 13.65, 1.1], [7.42, 12.55, 11.16], [11.05, 2.61, 2.83], [11.28, 0.04, 7.45], [1.35, 6.29, 6.98], [8.66, 12.85, 2.56], [6.75, 14.02, 5.71], [11.2, 12.08, 10.38], [2.75, 10.49, 10.37], [11.91, 5.45, 0.87], [11.58, 9.04, 2.32], [10.04, 4.7, 10.62], [9.64, 7.43, 5.59], [5.87, 7.24, 4.52], [10.51, 11.25, 5.02]], "S": [[10.46, 7.61, 1.09], [1.72, 9.03, 11.66], [9.75, 9.73, 3.46], [10.45, 4.76, 2.5], [5.89, 5.65, 0.66], [12.63, 12.83, 8.78]], "Se": [[9.06, 2.27, 4.26], [13.33, 3.18, 1.01], [0.61, 12.67, 1.68], [7.35, 5.38, 4.07], [9.52, 5.3, 6.81], [11.03, 14.03, 11.85], [4.49, 0.64, 5.16], [1.84, 1.74, 3.25], [0.32, 4.14, 7.28], [0.48, 5.98, 12.5], [9.0, 5.26, 12.74], [3.7, 11.43, 0.68], [6.94, 8.31, 12.6], [2.4, 12.09, 5.12], [5.44, 1.05, 0.26], [13.37, 7.21, 5.73], [11.88, 3.42, 11.9], [4.68, 8.37, 13.18], [7.82, 1.68, 11.42], [11.57, 6.54, 10.25], [3.0, 1.81, 8.82], [7.16, 12.09, 4.28], [7.65, 11.88, 13.51], [9.03, 1.7, 0.55], [11.51, 10.94, 0.53], [3.56, 8.87, 5.73], [1.31, 10.75, 8.34], [7.65, 3.05, 8.12], [5.99, 12.74, 7.57], [7.47, 10.5, 9.85], [3.9, 5.44, 8.53], [10.84, 13.17, 3.56], [12.87, 10.83, 5.12], [10.42, 8.92, 7.34], [5.04, 12.57, 11.35], [9.12, 13.71, 8.49], [5.17, 2.91, 5.43], [3.35, 5.73, 4.02], [13.61, 6.54, 2.12], [0.63, 7.26, 9.12], [7.45, 8.36, 6.05], [13.15, 10.85, 11.2], [6.05, 8.67, 2.57], [2.54, 4.65, 0.92], [2.21, 0.26, 12.82], [6.2, 2.45, 9.85], [8.2, 6.65, 9.65], [0.54, 0.67, 6.59], [11.29, 2.17, 8.62], [12.54, 3.03, 4.71], [4.2, 8.77, 9.38], [3.72, 3.99, 11.9], [1.69, 9.17, 2.77], [9.94, 9.4, 11.86]]}}, "density": {"method": "The volume that VASP's r²SCAN+rVV10 gave after the learned potential's quench.", "known_error": "It was about 4% under the measured density in 32 chalcogenide glasses and films.", "g_per_cm3": 4.38}, "thermal_conductivity": {"method": "Calculated by the harmonic theory of Allen and Feldman, in r²SCAN+rVV10 without spin, by our plane-wave PAW DFT code. That relaxed the cell's atoms again at its volume, to 0.003 eV/Å, and found its force constants by perturbation theory, at 300 eV and Γ. They were interpolated to 4×4×4 wavevectors. The long-ranged forces of the Born charges are left out in this cell, where the filled and empty levels at that k-point, which may be a defect's, lie within 0.5 eV, and the levels there are smeared by 0.05 eV. A mode's diffusivity sums its couplings to the others by the heat flux, and we gave that sum's delta function a Gaussian's standard deviation of 0.4 meV, which is four spacings of the lower half of the modes. The modes have Bose–Einstein statistics, and the structure is frozen at every temperature. Anharmonicity, the long free paths of sound waves, any electrons' heat and a film's interfaces are left out.", "known_error": "It usually reads low, and it failed its check on changes. For about 35 chalcogenide glasses and films at room temperature, it gave a median of about 0.75 of the measured value, and 0.6 to 1.15 for eight in ten. Most bulk selenides read about 0.7, as did Ge₂Sb₂Te₅, the best-measured film, while one laboratory's films and two Te-rich glasses mostly read high. It followed the changes among bulk Ge–Ga–Se glasses, but among like tellurides it did worse than assuming none. Other temperatures are unchecked, and many such glasses soften or crystallise below 600 K.", "cautions": ["Some of these results are doubtful; see the notes after them."], "at_300_k_w_per_m_k": 0.161, "along_x_y_and_z_at_300_k_w_per_m_k": [0.163, 0.163, 0.157], "by_temperature_w_per_m_k": {"100 K": 0.144, "150 K": 0.154, "200 K": 0.158, "250 K": 0.16, "300 K": 0.161, "400 K": 0.162, "500 K": 0.163, "600 K": 0.163}, "notes_on_the_results": {"cautions": ["In this cell, some interpolated modes away from Γ are imaginary, and are left out."]}}, "run_times": ["r²SCAN+rVV10 relaxation, perturbation theory and Allen–Feldman sums in our DFT code (98 atoms): 983 s on 16 vCPUs (AMD EPYC)."]}